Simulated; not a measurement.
{"formula": "Be4Te3Se", "space_group": "P-4m2", "property": "point defect", "of": {"defect": "interstitial Se"}, "method": {"name": "r²SCAN supercell at one k-point, searched from several starting structures in PBEsol, corrected for its size, and set against HSE06's band edges", "program": "VASP 6.6.1, with our DFT code for the band edges and the permittivity, and pydefect 0.10.1 for the correction"}, "notes": ["Charges from +2 to −2 were calculated, in a supercell of 64 atoms whose images lie 11.1 Å apart. There, at one mean-value k-point, away from Γ, VASP relaxed 16 defect structures with PBEsol, and then, with r²SCAN, the best at each charge that the defect held. A relaxation stops, often at its first step in the second functional, once it is predicted to gain under 4 meV more in the first or 8 meV in the second, and that gain is counted. One that runs out of steps may have up to 50 meV left. The size correction (after Kumagai and Oba) uses a static permittivity of 8.1 to 8.2 by axis.", "The remaining notes are on the crystal's structure and ground state.", "The gap in r²SCAN is typically 20 to 30% too narrow, by our tests.", "With spin–orbit coupling a gap in r²SCAN is usually too narrow, so it needn't be nearer the real one than the gap without."], "caution": "Some of these results are doubtful; see the notes after them.", "structure": {"cell": {"a": 3.92, "c": 11.049}, "sites": [["Be", "2g", 0, 0.5, 0.13], ["Be", "2g", 0, 0.5, 0.6103], ["Te", "1a", 0, 0, 0], ["Te", "2f", 0.5, 0.5, 0.2595], ["Se", "1d", 0, 0, 0.5]], "relaxed_in": "r²SCAN", "starting_structure": "a calculated one, made by putting other elements into a structure from the Materials Project or the Crystallography Open Database and relaxing it with the learned potential PET-OMat"}, "values": {"host_band_gap_eV": 2.63, "stable_charges": [0, -2], "further_charges_may_be_stable": true, "transition_levels": [{"charges": "0/-2", "above_valence_band_eV": 2.42, "below_conduction_band_eV": 0.2}], "formation_energy_with_fermi_level_at_valence_band_top_eV": {"+2": 3.57, "+1": 3.14, "0": 2.95, "-1": 5.44, "-2": 7.8}, "formation_energy_with_fermi_level_in_mid_gap_eV": 2.95, "growth_for_these_energies": {"favours_the_defect": "most", "chemical_potentials_from_elements_at_0_K_eV": {"Se": -0.95}, "in_equilibrium_with": ["the phases into which the crystal would decompose, in its place", "elemental Te", "solid BeSe from the Materials Project", "solid BeTe from the Materials Project"]}, "opposite_growth": {"chemical_potentials_from_elements_at_0_K_eV": {"Se": -1.88}, "in_equilibrium_with": ["the phases into which the crystal would decompose, in its place", "elemental Be", "solid BeSe from the Materials Project"], "adds_to_formation_energy_eV": 0.93}, "capture_of_a_carrier": {"charge_before": -2, "captures": "hole", "zero_phonon_line_eV": 2.36, "relaxation_energy_eV": 0.97, "mean_phonon_energy_meV": null, "huang_rhys_factor": null, "classical_barrier_to_nonradiative_capture_eV": null, "emission_peak_if_radiative_eV": 1.38, "emission_width_at_300_K_eV": 0.55}}, "ground_state": {"method": "r²SCAN", "program": "our DFT code", "energy_above_hull_meV_per_atom": 28, "magnetic_order": "none"}, "notes_on_the_results": {"notes": ["Aligned by the mean electrostatic potential, HSE06's valence-band top lies 0.30 eV below r²SCAN's, and its conduction-band bottom 0.03 eV above r²SCAN's, whose gap is 2.30 eV with the supercell's settings. These values leave out spin–orbit coupling, which narrows the ground state's gap by 0.28 eV. Unless it is said below, a deep level stays put while those edges move, so its depth changes by that edge's shift.", "The level (0/−2) takes more than one electron at once, but there the charge −1 lies 0.07 eV higher, so near that a negative U isn't shown. No positive state was found to be stable in the gap (though the crossing (+1/0) lies only 0.19 eV inside the valence band).", "At a charge of −2, it has 4 Be at 2.17 Å. At a charge of 0, it has 2 Be at 2.15 to 2.21 Å and 1 Se at 2.28 Å, and one Se atom has moved 1.2 Å away from it.", "At a charge of +2 it or the atoms near it can rearrange, but the best such structure that was found misses being stable by 0.61 eV where it comes nearest: it has 1 Be at 2.08 Å and 1 Se at 2.40 Å, and one Be atom has moved 1.0 Å away from it.", "These energies put the crystal 28 meV per atom above its competing phases of other formulas, which is within the functional's error, so it is taken as level with them, which narrows the chemical potentials' range or fixes them. From its element at 0 K, whatever else that would form, it costs 0.95 eV less.", "At a charge of −2 the defect can capture a hole from the valence-band top, which frees 2.36 eV. The atoms then rearrange, by 30.4 amu^½ Å in mass-weighted distance, and give 0.97 eV to phonons, so the emission peaks at 1.38 eV. Of that relaxation, 0.05 eV is the correction for the cell's size, mostly for the ions' polarisation beyond it. The motion and its forces are only those within the cell. An atom moves by 1.5 Å or more, so that distance is too long if a like site lies nearer. By the forces that set off that motion, the phonons' mean energy is 25 meV, and so the Huang–Rhys factor is 39. That makes the band 0.37 eV wide at half its height in the cold, and 0.55 eV at 300 K. The two states' parabolas cross 0.49 eV up, which is the classical barrier to capture without light. Any error in HSE06's gap passes into these energies. This capture is at the level (−1/−2), 2.36 eV above the valence-band top and 0.27 eV below the conduction-band bottom. That isn't among the levels above, since the state at a charge of −1 misses being stable by 0.07 eV where it comes nearest. In that state, with one unpaired electron and 74% of the atoms' spin on two Se, it has 2 Be at 2.11 Å and 1 Se at 2.54 Å, and one Se atom has moved 1.3 Å away from it. One pair of parabolas doesn't describe so long a move, so the phonons' energy, the Huang–Rhys factor and the barrier can't be trusted. In our tests in GaN, this method's emission peaks were 0.15 to 0.9 eV too low.", "That near the conduction-band bottom, and at so high a charge, (0/−2) may not lie in the gap at all, given the error of the correction for the cell's size.", "At a charge of +1, where it isn't stable, the last carriers may be the band's own, which only so small a cell holds near the defect. Each charge's spin was chosen at a k-point that splits degenerate levels, and in PBEsol unless another came close there, so a higher one may be the true one. Only its likeliest places were calculated, so a lower one may have been missed. Only the nearest neighbours are listed, so longer bonds may be left out. HSE06 often makes so wide a gap too narrow, by a few tenths of an eV or, in the widest, by over 2 eV, so levels may lie further from one edge or both than is given, and one just inside the true gap may be missed. The edges' error also passes into the formation energies of charged states, and of those with a shallow or localised carrier."], "on_the_method": {"known_error": "This sort of defect wasn't checked systematically, but donors' levels deeper than 0.1 eV were 0.4 eV from measured ones on average, and anion vacancies' 0.6 eV; formation energies were 0.5 eV off for Schottky and Frenkel pairs, nearly all in halides, and a like calculation of neutral oxygen vacancies was 0.8 eV off."}}, "run_times": {"this_property": ["Our DFT code, r²SCAN single point (8 atoms, 50 k-points): 6 s on 4 vCPUs (AMD EPYC).", "Our DFT code, HSE06 single point with band energies (8 atoms, 50 k-points, bands at 3 k-points): 40 s on 16 vCPUs (AMD EPYC).", "Our DFT code, r²SCAN single point with band energies (8 atoms, 128 k-points, bands at 4 k-points): 10 s on 4 vCPUs (AMD EPYC).", "Our DFT code, r²SCAN DFPT Γ-point phonons, permittivity and Born charges with their ground state (8 atoms, 100 k-points, further k-points of its own for the field's response): 30 s on 16 vCPUs (AMD EPYC).", "pydefect, finite-size charge corrections, 24 runs: 2 to 6 s each on 4 vCPUs (AMD EPYC), summing to 77 s.", "Its runs, timed or not, include those on the perfect crystal, and any on an element, but not those behind its hull of competing phases."]}}